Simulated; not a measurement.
{"formula": "Cu3AsSe3S", "space_group": "Cm", "property": "surface energy and work function", "of": {"face": "(0 0 1)", "terminations": ["CuAs, with SeS at 1.36 Å beneath it as cut", "2 Se, with 2 Cu at 1.39 Å beneath it as cut"]}, "method": {"name": "r²SCAN on a slab", "program": "dft", "known_error": "In our r²SCAN tests, work functions were 0.2 eV too low on average and up to 0.7 (37 faces of 16 crystals), and five elements' mean surface energies within 21% of measurement; compounds' are untested."}, "notes": ["The surface stress is rough: in our test on one face of a metal, it went from 0.8 to 1.9 N/m with the mesh and the thickness.", "The cut breaks 6.6 As–Se (2.43 Å) and 6.6 Cu–Se (2.41 Å) bonds per nm², for the two new faces together.", "The slab's two sides differ, so its energy and stress are their means, and any pair of numbers is in the order of the terminations.", "The slab is bare and stoichiometric. A learned potential (PET-OMat) chose its cut and starting positions, from which r²SCAN relaxed it, with its middle held. A reconstruction may have been missed, and no other thickness was tried.", "The remaining notes are on the crystal's structure and ground state.", "r²SCAN puts Cu's and Ag's filled d levels too high, so such a compound's gap is typically 0.6 to 1.1 eV too narrow, and can close."], "caution": "Some of these results are doubtful; see the notes after them.", "values": {"mean_surface_energy_J_per_m2": 0.47, "work_function_eV": [4.68, 5.55], "mean_tensile_surface_stress_averaged_over_directions_N_per_m": 0.9, "outer_atoms_move_out_from_slab_middle_A": [{"As": -0.07, "Cu": -0.83}, {"Se": -0.11}]}, "structure": {"cell": {"a": 7.739, "b": 7.787, "c": 6.666, "beta": 125.11}, "sites": [["Cu", "2a", 0, 0, 0], ["Cu", "4b", 0.0224, 0.2632, 0.5252], ["As", "2a", 0.5228, 0, 0.0103], ["Se", "2a", 0.1359, 0, 0.7512], ["Se", "4b", 0.1451, 0.2454, 0.2693], ["S", "2a", 0.6414, 0, 0.7601]], "relaxed_in": "r²SCAN", "starting_structure": "a calculated one from the Open Quantum Materials Database", "slab": {"atoms": 48, "thickness_A": 16.4, "surface_cell": {"a": 7.74, "b": 7.79, "gamma": 90.0}}}, "ground_state": {"method": "r²SCAN", "program": "dft", "energy_above_hull_meV_per_atom": 13, "magnetic_order": "none"}, "notes_on_the_results": {"notes": ["Relaxing forms new Cu–As bonds of 2.37 Å, and doubles the face's cell.", "It moves Cu atoms by up to 1.3 Å, so the values are of a face that has rearranged, and may no longer end as it was cut.", "Another cut of this face gives 0.43 J/m², as the mean of its two sides.", "Another cut of this face gives 0.45 J/m², as the mean of its two sides."]}, "run_times": {"this_property": ["The learned potential PET-OMat, first guess at the structure, which DFT may not use (8 atoms): 7 s on 4 vCPUs (Intel Xeon).", "The learned potential PET-OMat, screening and relaxations of candidate slabs, 4 runs (at most 112 atoms): from 48 s (1 face) to 3.0 min (14 faces) on 16 vCPUs, summing to 5.9 min.", "r²SCAN relaxation in a fixed cell, 7 runs (cell with vacuum): from 69 s (24 atoms, 36 k-points, 6 steps) to 4.5 min (24 atoms, 49 k-points, 7 steps) on 16 vCPUs (AMD EPYC), summing to 16 min.", "r²SCAN single point, 12 runs: from 34 s (8 atoms, 1,200 k-points) to 3.4 min (48 atoms, 54 k-points, cell with vacuum) on 16 vCPUs (AMD EPYC), summing to 20 min.", "Together these used 11 vCPU-hours.", "These runs were for 7 cuts of its faces together."]}}